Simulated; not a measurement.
{"formula": "Zr3RuO", "space_group": "Cmcm", "property": "dilute substitutional solute", "of": {"solute": "Cu"}, "method": {"name": "r²SCAN supercell, relaxed in a fixed cell and corrected for its strain", "program": "dft", "known_error": "In pure non-magnetic metals, plain r²SCAN missed 22 measured heats of solution by 0.13 eV on average and up to 0.5, 32 changes of volume by 0.6 Å³ and up to 3.8, with transition metals' the worst, and 18 bindings with a vacancy by 0.07 eV and up to 0.2, and all three heats at saturation were 0.3 to 0.7 eV too high; no compound was checked."}, "notes": ["One atom of Cu took the place of one of Ru or O or Zr in a supercell of 60 atoms that repeats every 9.9 Å, and the atoms were relaxed in the fixed cell. Each of four unlike sites was calculated.", "An element's sites are numbered in the order in which the structure lists them."], "structure": {"cell": {"a": 3.296, "b": 11.431, "c": 8.915}, "sites": [["Zr", "4c", 0, 0.0573, 0.25], ["Zr", "8f", 0, 0.3645, 0.0596], ["Ru", "4c", 0, 0.7464, 0.25], ["O", "4a", 0, 0, 0]], "relaxed_in": "r²SCAN", "starting_structure": "a calculated one from the Open Quantum Materials Database"}, "values": {"replaces": "Ru", "heat_of_solution_from_its_element_eV": -0.5, "chemical_potential_of_the_replaced_atom_for_that_heat_from_its_element_eV": -1.31, "heat_of_solution_at_saturation_eV": -0.16, "change_of_volume_Å3_per_solute_atom": -1.7}, "ground_state": {"method": "r²SCAN", "program": "dft", "energy_above_hull_meV_per_atom": 50, "magnetic_order": "none"}, "notes_on_the_results": {"notes": ["Its heat of solution on Ru is −0.50 eV, counted from fcc Cu (space group Fm-3m), so dissolving it gives off heat. By these energies the host lies above a mixture of other phases, and so can't grow in equilibrium. The conditions that those would set stand in for its growth, and of them the one that favours the solute most is taken, with a chemical potential, counted from the element at 0 K, of −1.31 eV for Ru, in equilibrium with solid Zr₂O from OQMD, solid ZrRu from the Materials Project and solid Zr₃O from the Materials Project. The heat would be 1.53 eV on O, 1.61 eV on Zr2 and 1.82 eV on Zr1, in the growth that favours each. So those differences needn't be site preferences. The Cu prefers the site of Ru to that of O by 2.03 eV where the host is grown poorest in Ru or O, and the site of Ru to that of O by 2.05 eV where it is poorest in Zr. At saturation the heat on Ru is −0.16 eV, with chemical potentials, counted from the elements at 0 K, of −0.32 eV for Cu and −1.29 eV for Ru, in equilibrium with solid Zr₂O from OQMD, solid ZrRu from the Materials Project and solid Zr₄Cu₂O (structure by analogy). That heat depends on how stable solid Zr₂O and solid Zr₄Cu₂O really are, for which only a predicted structure was used. With little or no cost even then, it may dissolve far beyond the dilute limit, or form a compound that isn't listed. The host lies 50 meV per atom above its competing phases of other formulas, and is taken as level with them for the chemical potentials, which is a convention: setting them by the host and some of those phases could move a heat by many times that much.", "With the Cu on Ru, relaxing moves the nearest atoms: 8 Zr by under 0.01 Å. The Cu ends 0.03 Å off the site, and as nearest neighbours has 8 Zr at 2.70 to 3.01 Å. By the cell's stress and the host's bulk modulus, each atom of Cu would shrink the crystal by 1.7 Å³, or 10% of a mean atom's volume. The Cu has next to no moment.", "On O the Cu would change the volume by +14.6 Å³, and has 6 Zr at 2.50 to 2.56 Å. On Zr2 it would change the volume by −3.4 Å³, ends 0.61 Å off the site, and has 3 Ru at 2.64 to 2.83 Å, 2 Zr at 2.77 Å and 2 O at 2.93 Å. On Zr1 it would change the volume by −4.0 Å³, and has 2 O at 2.60 Å and 2 Ru at 2.68 Å.", "No site between the atoms was calculated. Each cell was relaxed again after the Cu had been pushed 0.3 Å off its place, so that no symmetry could hold it. That gained no more than 0.02 eV. A lower form may still have been missed. Zero-point motion and the entropy of vibrations are left out."]}, "run_times": {"this_property": ["Choice of a supercell: 3 s on 16 vCPUs (AMD EPYC).", "r²SCAN single point (10 atoms, 864 k-points): 19 s on 4 vCPUs (AMD EPYC 9R45).", "r²SCAN single point, 10 runs: from 13 s (10 atoms, 864 k-points) to 3.7 min (60 atoms, 144 k-points) on 16 vCPUs (AMD EPYC), summing to 11 min.", "r²SCAN relaxation in a fixed cell, 12 runs (60 atoms, 16 k-points): from 27 s (5 steps) to 70 s (6 steps) on 16 vCPUs (AMD EPYC), summing to 9.4 min.", "Together these used 5.6 vCPU-hours.", "Its runs, timed or not, include those on the perfect crystal, but not any shared ones behind its elements' energies and its competing phases."]}}